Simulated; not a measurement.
{"material": "amorphous SiO₂/largely crystalline HfO₂ with an oxide layer of 75% Ac and 25% Pb", "family": "dipole layers between amorphous silica and largely crystalline hafnia", "design": {"dopant": "Pb", "codopant": "Ac", "share": 75}, "added_cations_1e14_per_cm2": {"Ac": 5.44, "Pb": 1.81}, "method": "Learned potentials made this structure. NEP89 quenched the two films, and PET-MAD relaxed them, and then, with every mass set to 25 u, melted the middle of the stack at 5000 K, held it at 3200 K for 4.5 ps, cooled it to 1400 K in 9 ps and then to 100 K, and relaxed it. r²SCAN at 500 eV (PAW, Γ point, dipole correction) then relaxed it for up to 12 steps, towards 0.12 eV/Å. Atoms tagged 0 stayed where the potentials put them, and those tagged 2 moved as one body. The undoped stacks' and crystalline oxides' values were calculated beforehand in the DFT code, with the same PAW files. A threshold shift is the vacuum step of a blank, which is the same stack with a layer of HfO₂, less this stack's.", "check_against_measurements": "This method missed its check: for six elements, differences between mean shifts were 0.32 V off, where 0.25 was allowed and predicting no change gives 0.44. That supports a large change's direction, and not its size. The other quantities are unchecked. No measured shift was compared for Ac. No measured shift was compared for Pb.", "limits": "There is no silicon channel, gate metal or fixed charge, and the layer was put at the interface by hand. The potentials have no explicit long-range electrostatics. PET-MAD's energies favour large dipoles more than r²SCAN's do, so it probably exaggerates differences between layers. The slab's free faces can set its gap. The melt's height is fixed by an assumed volume for each oxide, which the added thickness mostly repeats.", "note": "This is one small glass. Its step scatters from glass to glass by 0.6 to 1.2 V, depending on the layer, so only the mean of many is a prediction. A state's shares are as the DFT code divides it among the atoms, and another division would give other shares.", "zero_of_the_shifts": "The blank only adds HfO₂ to HfO₂, which should shift nothing, yet its vacuum step lies 0.26 ± 0.05 V from that of the stack with no layer, for an unknown cause. So the zero of these shifts is unsure by about that much, and those from the blank were mostly more negative than the measured ones.", "threshold_shift_of_all_cells_V": {"mean": -0.815, "standard_error": 0.072, "cells": 127, "mean_from_the_stack_with_no_layer": -0.549}, "r2SCAN": {"vacuum_step_hafnia_less_silica_eV": -0.762, "slab_gap_eV": 3.675, "highest_filled_state_shares": {"Si": 0.01, "O": 0.74, "Hf": 0.01, "Ac": 0.02, "Pb": 0.22}, "lowest_empty_state_shares": {"Si": 0.0, "O": 0.47, "Hf": 0.52, "Ac": 0.0, "Pb": 0.0}, "threshold_shift_V": -0.854, "largest_force_left_eV_per_angstrom": 0.328, "dopants": {"Ac": {"effective_coordination_number": 6.11, "oxygen_bond_angstrom": 2.575, "share_of_its_oxygens_on_Si": 0.32, "share_of_its_oxygens_on_Hf": 0.64}, "Pb": {"effective_coordination_number": 3.18, "oxygen_bond_angstrom": 2.281, "share_of_its_oxygens_on_Si": 0.43, "share_of_its_oxygens_on_Hf": 0.43}}, "Si_O_Si_bridges": 44, "oxygens_on_one_Si": 8, "O_O_bonds": 0}, "structure_from_the_learned_potentials": {"cell_angstrom": [10.5, 10.5, 30.0], "elements": "Si O Si O O O O O O Si O O O O Si Si O Si O Si O O O O Si O Si Si O O Si O O Si Si Si O O O Si O Si O O O Si Si Si Si O O O O O O O O O O O Si Si O O Si O O Si O O O O Hf O O O O O O O O O O O Hf Hf Hf O Hf O O O O O Hf Hf O O Hf O Hf O O O Hf O O O O Hf Hf O O Hf O O O O Hf Hf O O Hf Hf O O Hf O O Hf O O O Hf Hf O O O Hf O Hf O Hf O O O O Ac O O Ac O Ac O Ac Ac Ac Pb Pb O O O O", "tags": "1110101011001010111000011000011000001001101011011110011011100010000111001111212221121112122211122121222212112221222121112112111221111221122122221111111111111111111", "positions_angstrom": [[4.402, 9.724, 11.824], [0.473, 0.654, 10.688], [1.743, 1.125, 11.712], [9.895, 1.526, 6.368], [8.57, 3.171, 12.882], [2.95, 8.216, 5.646], [3.141, 0.262, 11.719], [3.954, 6.67, 9.071], [1.2, 4.563, 16.47], [1.385, 5.778, 15.389], [7.539, 0.433, 5.6], [5.524, 9.154, 5.571], [2.413, 8.459, 10.061], [8.316, 4.594, 8.012], [7.216, 9.662, 11.674], [4.426, 3.384, 8.894], [4.54, 3.992, 13.285], [7.217, 4.685, 9.161], [2.655, 4.996, 11.831], [0.412, 2.685, 6.911], [1.203, 8.597, 7.557], [1.874, 0.763, 8.535], [1.94, 2.366, 6.495], [7.012, 6.201, 9.768], [6.743, 6.461, 11.342], [10.326, 4.081, 6.346], [7.068, 9.426, 6.041], [8.041, 10.284, 8.641], [0.317, 2.795, 8.54], [4.162, 8.726, 13.038], [1.149, 5.353, 12.309], [9.375, 7.399, 7.591], [2.1, 6.208, 7.14], [9.219, 7.242, 5.974], [4.06, 9.236, 6.3], [2.875, 1.327, 7.345], [0.902, 5.223, 13.902], [3.12, 4.274, 8.565], [8.546, 5.795, 5.649], [8.73, 4.289, 11.777], [5.849, 10.467, 12.078], [1.636, 7.568, 6.367], [6.971, 8.011, 11.814], [5.764, 4.244, 8.54], [10.345, 4.654, 11.606], [4.241, 4.521, 11.819], [8.265, 1.59, 6.476], [3.872, 8.285, 9.287], [1.216, 7.445, 10.452], [4.52, 3.475, 10.573], [7.676, 10.08, 10.186], [0.289, 7.352, 5.441], [3.415, 0.221, 6.302], [7.971, 5.731, 12.195], [4.788, 8.988, 10.401], [9.588, 9.929, 8.305], [7.911, 3.87, 10.411], [1.987, 2.428, 10.709], [8.324, 9.939, 12.805], [7.849, 1.303, 8.055], [10.303, 8.498, 8.355], [2.657, 5.803, 8.615], [1.442, 6.058, 9.645], [7.112, 9.356, 7.673], [8.732, 4.411, 6.468], [4.313, 8.902, 7.852], [8.168, 8.371, 5.44], [1.034, 1.726, 9.539], [1.175, 1.196, 13.21], [10.353, 8.105, 9.928], [4.19, 2.051, 7.991], [7.878, 3.098, 5.975], [2.875, 1.385, 20.192], [6.025, 1.623, 18.138], [6.211, 4.559, 18.499], [0.841, 5.945, 20.906], [0.868, 4.113, 24.559], [7.557, 2.704, 20.233], [4.37, 4.114, 24.56], [0.869, 9.363, 24.56], [9.621, 1.704, 22.55], [4.455, 0.272, 20.98], [0.931, 0.851, 20.696], [7.87, 9.362, 24.559], [4.3, 8.626, 18.373], [9.499, 1.566, 20.279], [6.352, 8.642, 20.812], [4.371, 9.362, 24.56], [2.725, 6.449, 20.265], [6.12, 9.679, 22.74], [6.118, 1.706, 22.55], [9.621, 9.679, 22.739], [7.253, 7.048, 15.046], [10.113, 9.711, 14.92], [7.3, 10.416, 17.465], [2.619, 8.212, 24.13], [4.366, 6.922, 24.497], [10.361, 3.121, 19.519], [9.621, 2.962, 24.132], [3.973, 2.353, 15.786], [4.37, 5.547, 23.029], [7.872, 4.113, 24.56], [7.872, 6.92, 24.5], [4.371, 1.672, 24.507], [6.176, 4.328, 20.478], [2.619, 4.431, 22.741], [4.609, 7.907, 20.23], [3.166, 10.34, 18.833], [9.621, 4.426, 22.737], [6.12, 2.962, 24.133], [9.621, 8.211, 24.131], [7.719, 7.708, 19.847], [0.87, 6.92, 24.504], [4.371, 0.3, 23.034], [2.614, 6.958, 22.546], [4.417, 5.427, 20.887], [0.871, 1.672, 24.506], [5.106, 7.118, 17.251], [7.292, 3.091, 17.312], [3.614, 0.873, 17.035], [2.622, 1.71, 22.552], [7.77, 1.403, 16.124], [0.283, 4.595, 18.303], [2.62, 2.964, 24.134], [10.423, 8.667, 19.985], [9.928, 6.392, 18.53], [9.594, 7.038, 20.461], [6.121, 4.43, 22.742], [6.121, 6.955, 22.548], [6.104, 1.259, 20.176], [6.262, 3.957, 15.93], [2.918, 2.298, 18.373], [8.84, 0.656, 18.582], [7.871, 0.297, 23.032], [0.869, 5.549, 23.03], [2.08, 10.367, 16.315], [2.26, 5.012, 18.944], [7.87, 1.67, 24.502], [0.871, 0.299, 23.033], [2.524, 7.682, 18.65], [7.872, 5.546, 23.03], [9.623, 6.955, 22.548], [6.12, 8.212, 24.13], [2.621, 9.683, 22.743], [2.974, 6.104, 15.4], [7.816, 5.438, 20.954], [8.923, 4.204, 17.342], [9.136, 7.757, 13.975], [7.676, 0.086, 20.985], [5.26, 5.88, 11.725], [3.863, 4.382, 17.238], [0.984, 7.006, 12.008], [0.351, 8.938, 17.73], [8.344, 8.807, 17.041], [7.558, 6.515, 17.465], [9.284, 1.302, 14.123], [4.958, 7.365, 14.769], [1.762, 9.614, 14.291], [5.624, 2.435, 14.279], [0.431, 7.064, 15.691], [6.091, 9.736, 19.104], [5.048, 9.88, 16.717], [4.744, 2.753, 20.362]]}, "structure_after_r2SCAN": {"cell_angstrom": [10.5, 10.5, 30.0], "elements": "Si O Si O O O O O O Si O O O O Si Si O Si O Si O O O O Si O Si Si O O Si O O Si Si Si O O O Si O Si O O O Si Si Si Si O O O O O O O O O O O Si Si O O Si O O Si O O O O Hf O O O O O O O O O O O Hf Hf Hf O Hf O O O O O Hf Hf O O Hf O Hf O O O Hf O O O O Hf Hf O O Hf O O O O Hf Hf O O Hf Hf O O Hf O O Hf O O O Hf Hf O O O Hf O Hf O Hf O O O O Ac O O Ac O Ac O Ac Ac Ac Pb Pb O O O O", "tags": "1110101011001010111000011000011000001001101011011110011011100010000111001111212221121112122211122121222212112221222121112112111221111221122122221111111111111111111", "positions_angstrom": [[4.422, 9.714, 11.783], [0.518, 0.638, 10.677], [1.793, 1.116, 11.696], [9.895, 1.526, 6.368], [8.647, 3.057, 12.842], [2.95, 8.216, 5.646], [3.229, 0.318, 11.604], [3.954, 6.67, 9.071], [1.089, 3.881, 16.035], [1.235, 5.248, 15.14], [7.539, 0.433, 5.6], [5.524, 9.154, 5.571], [2.408, 8.41, 10.086], [8.316, 4.594, 8.012], [7.291, 9.61, 11.692], [4.426, 3.384, 8.894], [4.522, 3.934, 13.283], [7.219, 4.64, 9.163], [2.706, 4.967, 11.691], [0.412, 2.685, 6.911], [1.203, 8.597, 7.557], [1.874, 0.763, 8.535], [1.94, 2.366, 6.495], [7.043, 6.16, 9.749], [6.818, 6.383, 11.334], [10.326, 4.081, 6.346], [7.068, 9.426, 6.041], [8.041, 10.284, 8.641], [0.317, 2.795, 8.54], [4.058, 8.715, 12.956], [1.128, 5.148, 12.085], [9.375, 7.399, 7.591], [2.1, 6.208, 7.14], [9.219, 7.242, 5.974], [4.06, 9.236, 6.3], [2.875, 1.327, 7.345], [0.848, 4.782, 13.613], [3.12, 4.274, 8.565], [8.546, 5.795, 5.649], [8.763, 4.145, 11.699], [5.894, 10.378, 12.071], [1.636, 7.568, 6.367], [7.013, 7.946, 11.781], [5.764, 4.244, 8.54], [10.348, 4.474, 11.312], [4.268, 4.447, 11.796], [8.265, 1.59, 6.476], [3.865, 8.277, 9.288], [1.193, 7.395, 10.45], [4.559, 3.397, 10.558], [7.695, 10.054, 10.183], [0.289, 7.352, 5.441], [3.415, 0.221, 6.302], [8.078, 5.633, 12.097], [4.805, 8.984, 10.362], [9.588, 9.929, 8.305], [7.846, 3.752, 10.382], [1.991, 2.446, 10.705], [8.391, 9.888, 12.814], [7.849, 1.303, 8.055], [10.303, 8.498, 8.355], [2.657, 5.803, 8.615], [1.406, 6.038, 9.591], [7.112, 9.356, 7.673], [8.732, 4.411, 6.468], [4.313, 8.902, 7.852], [8.168, 8.371, 5.44], [1.041, 1.731, 9.548], [1.269, 1.129, 13.202], [10.355, 8.1, 9.923], [4.19, 2.051, 7.991], [7.878, 3.098, 5.975], [2.824, 0.496, 19.694], [5.784, 0.648, 17.722], [6.105, 3.733, 18.116], [0.782, 4.989, 20.466], [0.804, 3.158, 24.118], [7.434, 1.803, 19.514], [4.306, 3.159, 24.118], [0.805, 8.408, 24.119], [9.557, 0.749, 22.109], [4.362, -0.665, 20.544], [0.882, -0.14, 20.2], [7.806, 8.406, 24.118], [4.239, 7.731, 17.974], [9.463, 0.58, 19.845], [6.291, 7.653, 20.374], [4.307, 8.407, 24.118], [2.645, 5.539, 19.827], [6.056, 8.724, 22.299], [6.054, 0.751, 22.109], [9.557, 8.724, 22.298], [7.015, 6.488, 14.623], [10.213, 9.562, 15.049], [7.214, 9.486, 17.003], [2.555, 7.257, 23.689], [4.302, 5.967, 24.056], [10.351, 2.164, 19.189], [9.557, 2.007, 23.691], [4.169, 1.575, 15.337], [4.306, 4.592, 22.588], [7.808, 3.158, 24.119], [7.808, 5.965, 24.059], [4.307, 0.717, 24.065], [6.057, 3.422, 20.045], [2.555, 3.476, 22.3], [4.544, 6.971, 19.804], [3.165, 9.49, 18.345], [9.557, 3.471, 22.296], [6.056, 2.007, 23.692], [9.557, 7.256, 23.69], [7.611, 6.716, 19.393], [0.806, 5.965, 24.062], [4.307, -0.655, 22.593], [2.55, 6.003, 22.105], [4.337, 4.507, 20.473], [0.807, 0.716, 24.064], [5.04, 6.212, 16.89], [7.23, 2.145, 17.155], [3.85, 0.109, 16.604], [2.558, 0.754, 22.11], [7.535, 0.588, 15.794], [0.262, 3.6, 17.907], [2.556, 2.009, 23.693], [10.29, 7.657, 19.518], [9.715, 5.222, 18.134], [9.485, 6.019, 19.978], [6.057, 3.474, 22.3], [6.057, 6.0, 22.107], [6.015, 0.302, 19.761], [6.443, 3.282, 15.715], [2.869, 1.427, 17.872], [8.805, -0.263, 18.138], [7.807, -0.658, 22.591], [0.805, 4.594, 22.589], [2.504, 9.369, 15.767], [2.239, 4.11, 18.496], [7.806, 0.715, 24.061], [0.807, -0.656, 22.592], [2.453, 6.838, 18.278], [7.808, 4.591, 22.589], [9.559, 6.0, 22.107], [6.056, 7.257, 23.688], [2.557, 8.728, 22.301], [2.796, 5.644, 15.215], [7.741, 4.452, 20.547], [9.057, 2.878, 16.818], [8.983, 7.639, 14.028], [7.65, -0.774, 20.553], [5.322, 5.796, 11.716], [3.806, 3.715, 16.645], [0.938, 6.823, 11.953], [0.427, 8.384, 17.365], [8.329, 7.968, 16.488], [7.481, 5.544, 16.823], [9.447, 1.276, 14.327], [4.745, 6.932, 14.452], [1.618, 9.291, 13.813], [5.807, 2.174, 13.851], [0.234, 6.476, 15.507], [6.056, 8.818, 18.718], [5.197, 8.931, 16.295], [4.661, 1.812, 19.971]]}, "run_times": ["melt and quench of 2 cells with the learned potential PET-MAD, 64 runs (163 atoms): 2,033 to 6,212 s each on 4 vCPUs (AMD EPYC, Intel Xeon).", "r²SCAN relaxation, 128 runs (163 atoms): 341 to 1,994 s each on 16 vCPUs (AMD EPYC, Intel Xeon).", "HSE06 single point, 4 runs (163 atoms): 802 to 1,280 s each on 16 vCPUs (AMD EPYC, Intel Xeon)."]}